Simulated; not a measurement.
{"formula": "C10H18O10Sr", "space_group": "P-1", "property": "Bader charges", "method": {"name": "r²SCAN+rVV10, with Bader's analysis of the density", "program": "our DFT code", "known_error": "In our tests on over 100 crystals, our DFT code's and VASP's mean charges of an element differed by 0.01 e in the median, and by about 0.3 e at most, in perchlorates, where our DFT code's match a calculation with all the electrons."}, "notes": ["Sites are numbered by element in the order of the structure's list, and are given only where an element's atoms differ by 0.05 e or more.", "A Bader charge is not an oxidation state: in a salt it's usually smaller, and in an alloy it also counts how the atoms share the space.", "Our own script averages the atoms' charges, and gives any maximum of the density on a bond between two like atoms of a non-metal or metalloid to those atoms.", "The remaining notes are on the crystal's structure and ground state.", "The gap in r²SCAN+rVV10 is typically 20 to 30% too narrow, by our tests."], "caution": "The crystal's structure or ground state is in some doubt; see the notes after the results.", "structure": {"cell": {"a": 6.958, "b": 10.051, "c": 11.041, "alpha": 111.58, "beta": 98.74, "gamma": 96.46}, "sites": [["Sr", "2i", 0.231, 0.0242, 0.4008], ["H", "2i", -0.0149, 0.0775, 0.8971], ["H", "2i", 0.0576, 0.5314, 0.4065], ["H", "2i", 0.0777, 0.5124, 0.8424], ["H", "2i", 0.1085, 0.4982, 0.0682], ["H", "2i", 0.1634, 0.3452, 0.1986], ["H", "2i", 0.1237, 0.869, 0.7763], ["H", "2i", 0.186, 0.0375, 0.1052], ["H", "2i", 0.1712, 0.7068, 0.6653], ["H", "2i", 0.2384, 0.2923, 0.8918], ["H", "2i", 0.2389, 0.2395, 0.695], ["H", "2i", 0.303, 0.6221, 0.4495], ["H", "2i", 0.3263, 0.3815, 0.6109], ["H", "2i", 0.3632, 0.4855, 0.2321], ["H", "2i", 0.3201, 0.8024, 0.9735], ["H", "2i", 0.3617, 0.6454, 0.8497], ["H", "2i", 0.4629, 0.2001, 0.2494], ["H", "2i", 0.4878, 0.9566, 0.8697], ["H", "2i", 0.471, 0.2478, 0.6904], ["C", "2i", 0.0784, 0.53, 0.1684], ["C", "2i", 0.1119, 0.6944, 0.2285], ["C", "2i", 0.2075, 0.5162, 0.3912], ["C", "2i", 0.2112, 0.4632, 0.2438], ["C", "2i", 0.2612, 0.4092, 0.4502], ["C", "2i", 0.234, 0.8227, 0.7206], ["C", "2i", 0.2473, 0.8875, 0.6167], ["C", "2i", 0.3821, 0.2224, 0.0103], ["C", "2i", 0.4194, 0.7619, 0.9051], ["C", "2i", 0.4306, 0.8409, 0.8115], ["O", "2i", 0.0364, 0.2417, 0.7754], ["O", "2i", 0.0876, 0.8995, 0.5527], ["O", "2i", 0.1473, -0.0245, 0.1507], ["O", "2i", 0.2372, 0.133, -0.0018], ["O", "2i", 0.2577, 0.2811, 0.3839], ["O", "2i", 0.2844, 0.7642, 0.2805], ["O", "2i", 0.3071, 0.4654, 0.5822], ["O", "2i", 0.3379, 0.2441, 0.6418], ["O", "2i", 0.3745, 0.3127, 0.9488], ["O", "2i", 0.4125, 0.925, 0.5943]], "relaxed_in": "r²SCAN+rVV10", "starting_structure": "a measured one from the Crystallography Open Database"}, "values": {"mean_charges_e": {"Sr": 1.71, "H": 0.24, "C": 0.68, "O": -1.28}, "charges_of_unlike_sites_e": {"H1": 0.63, "H2": 0.05, "H3": 0.01, "H4": 0.04, "H5": 0.04, "H6": 0.05, "H7": 0.62, "H8": 0.03, "H9": 0.65, "H10": 0.64, "H11": 0.06, "H12": 0.65, "H13": 0.01, "H14": 0.07, "H15": 0.04, "H16": 0.05, "H17": 0.01, "H18": 0.66, "C1": 0.0, "C2": 1.7, "C3": -0.01, "C4": 0.04, "C5": 1.65, "C6": -0.01, "C7": 1.71, "C8": 1.64, "C9": 0.0, "C10": 0.04, "O1": -1.3, "O2": -1.32, "O3": -1.27, "O4": -1.27, "O5": -1.27, "O6": -1.29, "O7": -1.24, "O8": -1.28, "O9": -1.23, "O10": -1.32}, "mean_basin_volumes_Å3": {"Sr": 16.4, "H": 4.8, "C": 7.0, "O": 16.8}}, "ground_state": {"method": "r²SCAN+rVV10", "program": "our DFT code", "energy_above_hull_meV_per_atom": 88, "magnetic_order": "none"}, "notes_on_the_results": {"notes": ["The basins leave out 2% of the cell, where the density is under 0.001 electrons per bohr³.", "The remaining notes are on the crystal's structure and ground state.", "The crystal's relaxation moved far from the starting structure.", "Its volume ends 10% smaller than in the measured structure from which it began. The calculation leaves out thermal and zero-point expansion."]}, "run_times": {"this_property": ["Our DFT code, r²SCAN+rVV10 single point with Bader charges (78 atoms, 60 k-points): 39 s on 16 vCPUs (AMD EPYC)."]}}